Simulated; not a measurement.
{"defect": "Zn in place of Ga", "passivant": "H", "place": "3.4 Å into the GaN from interface 1, the Ga face, (0001), of GaN under Al₂O₃", "stack": "Al₂O₃ on GaN(0001)", "series": ["H beside an impurity on one Ga site of GaN (at Ga110) in a stack of Al₂O₃ on GaN(0001), by the impurity"], "model": "The clean cell has 285 atoms and is 11.5 × 11.5 Å in the plane. It repeats 13 Å of GaN and 11 Å of amorphous Al₂O₃, with no vacuum. The cell is a periodic stack of 13 Å of GaN(0001), at its own r²SCAN lattice in the plane, and 11 Å of amorphous Al₂O₃, of about 3.2 g/cm³. The channel's two faces have 14 Ga–O, 12 N–Al, 3 N–H and 1 Ga–H bonds. The film has just enough oxygen to close every shell. The learned potentials NEP89 and PET-MAD melted the film and cooled it over about 110 ps, with restraints that kept the faces' chosen bonds, the layers and a small dipole, and hindered its crystallising. It was chosen from several such quenches for a clean gap and a weak field in the channel, in r²SCAN. r²SCAN made and undid 24 defects in it, to let it settle, and relaxed its atoms and its period. A real interface has many local structures, and this is only one model. The disorder of so small a cell leaves a built-in field of about 0.9 V/nm in the film, in HSE06, which shifts its levels with depth. The Al₂O₃ has partly ordered, following the crystal, with its O in five planes, so it is no true glass, though its band edges are taken as the glass's.", "method": "Plane-wave PAW DFT in our DFT code, with waves that fade out about a cutoff of 510 eV and end at 561, the one k-point (¼, ¼, ¼) and 0.01 eV of Gaussian smearing. The meta-GGA r²SCAN and the screened hybrid HSE06 each relaxed all the atoms, at a fixed lattice. The learned potential PET-MAD, which knows no charge, relaxed 52 starts of the bare defect and 84 with the passivant, and proposed their forms. Rough neutral single points, and then the relaxed states' orbitals, suggested which charges could be stable with the Fermi level between about -0.3 and 3.5 eV on HSE06's scale below. No charge past ±4 was tried, nor past ±2 in a cell that differs from the clean one only by an O atom or an added H. r²SCAN relaxed the likeliest forms, and any that were built by rule, with the charge +3, +2, +1, 0 or −1 when bare and +4, +3, +2, +1 or 0 with the passivant. In each charge that the bare defect or the passivated one held, it also relaxed any new form among the lowest two that another learned potential found from those forms and 32 or more distortions. For the bare and the passivated defect that search had two rounds, whose starts and forms are counted together, repeats included. The second had more and other distortions, and handed up to twice as many forms to r²SCAN. HSE06 relaxed the lowest of them, and further starts. Each charge's lowest state was then solved again with a free spin and a search for lower electronic states. A charge counts only if it stays at the defect, and its periodic images are removed by this study's own solution of Komsa and Pasquarello's model for layered dielectrics. The single points are only of the charges that HSE06 holds. So small a cell can't show a shallow level. A layer's band edges are calculated apart, in the same functional on a k-mesh, and lined up by the potential at its inner atoms. They are the bulk material's, and lack a thin layer's confinement, though a monolayer's are those of the lone sheet. A crystal's have r²SCAN's shift from spin–orbit coupling, which nothing else has, and a glass's lie in the tails of its bands. No energy has vibrations or temperature.", "known_errors": "Against 10 measured activation energies of H₂'s reaction with dangling bonds and of the H's loss, with zero-point terms, HSE06 was 0.35 eV off on average (16% of their size). That missed our marks, but beat predicting no change between like cases. The others' mean misses were: HISS 0.36 eV (17%), r²SCAN 0.39 eV (18%). At the Si and Ge of a channel, its barriers counted from H₂ in the gas were on average 0.33 eV too low (21%), and its energies to free an H atom 0.48 eV too high (18%). Some of the measured barriers count from H₂ dissolved in the oxide, which could move that first error by 0.1 eV (6%) either way. Those are all in Si, SiGe, SiC or SiO₂, and no other material's, passivant's or step's energy was checked. r²SCAN's anharmonic X–H stretches were on average 2.6% from 12 measured ones, some of them on free surfaces. That failed our check, as it did no better between like cases than predicting no change. Against 10 measured levels of dangling bonds at Si and SiC under SiO₂, HSE06 was 0.58 eV off on average (28% of the gap). That failed our check, as it did no better between like cases than predicting no change. On Si its +1/0 levels were on average 0.31 eV too low (28%), and its 0/−1 levels 0.13 eV too high (12%). On SiC those of a C adatom over a second-layer C, which may not be the measured centre, were 2.01 eV too high (62%). On the hollow site, which was tried afterwards, its +1/0 level was 0.43 eV too low (13%), and its 0/−1 level 0.92 eV too high (28%). Against 46 measured levels of main-group defects in bulk crystals, placed in the middle of such stacks' channels, HSE06 gave a value for 43, and was 0.13 eV off on average (7% of the gap). That missed our marks, but beat predicting no change between like cases. Against 24 measured levels of transition metals placed likewise, HSE06 was 0.18 eV off on average (13% of the gap). That passed our check. Against 9 measured levels in insulators, which are less surely assigned, HSE06 gave a value for 7, and was 0.54 eV off on average (8% of the insulator's calculated gap), mostly too low. That missed our marks, but beat predicting no change between like cases. Against 36 measured valence offsets at insulators, HSE06 was 0.73 eV off on average (36% of their size), mostly too low. That missed our marks, but beat predicting no change between like cases. HSE06's isotropic hyperfine couplings were a median of 22% from 9 measured ones. That missed our marks, but beat predicting no change between like cases. This stack's HSE06 barrier for holes from GaN into amorphous Al₂O₃, at its (0001) face, is 0.65 eV (60%) under the median of 5 laboratories' measurements, which span 1.4 eV. This stack's HSE06 barrier for holes from GaN into amorphous Al₂O₃, at its (000-1) face, is 0.56 eV (28%) under one laboratory's measurement. This stack's HSE06 barrier for electrons from GaN into amorphous Al₂O₃, at its (0001) face, is 0.40 eV (18%) under one laboratory's measurement. A 4×4 k-mesh moved r²SCAN's formation energies of seven defects by up to 0.03 eV (about 1%) in a stack on Si that is 12 Å wide, and a Si vacancy's by 0.18 eV (about 5%) in one of 11 Å. The search for forms had one round unless the method says two, and it can miss a lower one, above all in a glass. After one round, a harder search put some charge over 0.1 eV lower in r²SCAN in 18 of 70 random defects, by 0.55 eV on average (19% of those formation energies) and up to 1.3. After two, a third round did so in 8 of 50 others, by 0.47 eV on average (23% of those formation energies) and up to 1.0. A state with fewer than two unpaired electrons had our DFT code's light search for lower electronic states, and its standard one lowered none of 180 such states. In 139 defects, VASP's r²SCAN levels on the same structures differed by 0.02 eV on average (0.8% of the first layer's HSE06 gap). In 73 cases drawn at random, a wider search from another seed found a passivated form over 0.1 eV lower in r²SCAN for 21, by up to 3.44 eV (74% of its binding energy). In 69 cases, VASP's r²SCAN binding energy on the same structures differed by 0.03 eV on average (0.5%).", "notes": ["The lone interstitial: In HSE06's charge +1 it brings the new bonds N14–Ga59 and N74–H286. In HSE06's charge −1 it brings the new bonds Ga46–H286, Ga48–H286 and Ga58–H286.", "With the passivant: Other charges were tried only in r²SCAN, which gave none that HSE06 took up. This cell can't show a shallow level."], "conventions": "Edges, levels and orbitals count from each functional's own valence edge of GaN, where that layer comes nearest to the bare defect, though a lone interstitial inside that layer counts from the edge at its own place. A built-in field makes that edge vary with depth, which moves any energy that changes the charge. A binding energy is what it takes to remove the passivant, and a reaction energy is negative where passivation gives energy off. An energy at an edge or at mid-gap has the Fermi level there in GaN, and each defect in its lowest held charge. Atoms keep their numbers in the clean stack, added ones follow those, and z runs across the layers. Each near atom is at its periodic image nearest the defect, so a bond may cross the cell's edge. An IAO charge is an atom's charge in our DFT code's intrinsic atomic orbitals.", "band_edges_eV": {"HSE06": {"GaN": {"valence": 0.0, "conduction": 3.21}, "amorphous Al₂O₃": {"valence": -0.39, "conduction": 5.04}}, "HISS": {"GaN": {"valence": 0.0, "conduction": 4.06}, "amorphous Al₂O₃": {"valence": -0.64, "conduction": 5.87}}, "TASK": {"GaN": {"valence": 0.0, "conduction": 3.11}, "amorphous Al₂O₃": {"valence": -0.24, "conduction": 5.88}}, "r²SCAN": {"GaN": {"valence": 0.0, "conduction": 2.36}, "amorphous Al₂O₃": {"valence": -0.13, "conduction": 4.24}}, "G₀W₀ from HSE06, in the bulk crystal, on HSE06's scale, with no like correction to the defect's levels": {"known_error": "G₀W₀'s edges aren't shown to be better than the hybrids'. It has no vertex terms or vibrations, its gap of Si is 1.41 eV, or 26% over the 1.12 measured at room temperature, and a start from r²SCAN made seven crystals' gaps 6 to 15% narrower.", "GaN": {"valence": -0.8, "conduction": 3.11}}}, "binding_energy_eV": {"against a free H atom": {"with both in charge 0": {"HSE06": 3.9, "HISS": 4.17, "r²SCAN": 3.52}, "at the valence edge": {"HSE06": 3.9, "HISS": 4.17, "r²SCAN": 3.52}, "at mid-gap": {"HSE06": 2.64, "HISS": 2.67, "r²SCAN": 2.54}, "at the conduction edge": {"HSE06": 1.03, "HISS": 0.64, "r²SCAN": 1.36}}, "against interstitial H, as found at one place 5.1 Å into the GaN": {"at the valence edge, where HSE06 gives that the charge +1": {"HSE06": 0.84, "r²SCAN": 1.0}, "at mid-gap, where HSE06 gives that the charge +1": {"HSE06": 1.18, "r²SCAN": 1.2}, "at the conduction edge, where HSE06 gives that the charge −1": {"HSE06": 0.49, "r²SCAN": 0.98}}}, "reaction_energy_at_mid-gap_eV": {"exchanging atoms with H₂ molecules": {"HSE06": -0.37, "HISS": -0.41, "r²SCAN": -0.21}}, "effect on the gap of GaN": {"bare, it has a deep level in the gap; with the passivant, it is neutral across the gap": ["HSE06", "HISS", "r²SCAN"]}, "lowest_held_charges_as_the_Fermi_level_rises_through_that_gap": {"bare": {"HSE06": ["0", "−1"], "HISS": ["0", "−1"], "TASK": ["0", "−1"], "r²SCAN": ["0", "−1"]}, "passivated": {"HSE06": ["0"], "HISS": ["0"], "r²SCAN": ["0"]}}, "charge_transition_levels_eV": {"bare": {"0/−1": {"HSE06": 0.35, "HISS": 0.53, "TASK": 0.15, "r²SCAN": 0.21}}, "passivated": "No deep level was found."}, "agreement_of_the_functionals": {"spread_of_the_binding_energy_at_mid-gap": "0.13 eV, or 5% of HSE06's binding energy", "all_give_the_reaction_with_the_elements_one_sign": true, "all_give_one_effect_on_the_gap": true}, "bare_at_mid-gap_in_HSE06": [{"charge": "−1", "net_spin_moment_mu_B": 0, "atoms": [{"atom": "Zn286", "bonds_angstrom": {"N94": 2.024, "N98": 2.031, "N91": 2.033, "N125": 2.043}, "bond_angles_degrees": [106.6, 108.6, 109.1, 109.2, 111.2, 112.0], "iao_charge": 1.48}], "new_bonds_angstrom": {"N91–Zn286": 2.03, "N94–Zn286": 2.02, "N98–Zn286": 2.03, "N125–Zn286": 2.04}, "largest_move_of_a_host_atom_angstrom": {"within 5 Å": 0.09, "beyond": 0.05}, "included_correction_for_periodic_images_eV": 0.11}], "passivated_in_HSE06": [{"charge": "0", "net_spin_moment_mu_B": 0, "atoms": [{"atom": "Zn286", "bonds_angstrom": {"H287": 1.85, "N125": 1.926, "N94": 1.943, "N91": 1.96}, "bond_angles_degrees": [82.4, 91.9, 105.6, 115.6, 120.5, 122.8], "iao_charge": 1.46}, {"atom": "H287", "bonds_angstrom": {"N98": 1.008, "Zn286": 1.85}, "bond_angles_degrees": [157.3], "iao_charge": 0.22}], "new_bonds_angstrom": {"N91–Zn286": 1.96, "N94–Zn286": 1.94, "N98–H287": 1.01, "N125–Zn286": 1.93, "Zn286–H287": 1.85}, "largest_move_of_a_host_atom_angstrom": {"within 5 Å": 0.27, "beyond": 0.05}, "included_correction_for_periodic_images_eV": 0.0, "near_atoms_angstrom": {"H287": [0.74, 0.3, -0.46], "Zn286": [-0.74, -0.3, 0.46], "N98": [1.72, 0.5, -0.62], "N91": [-1.6, 1.19, -0.48], "N94": [-0.73, -1.99, -0.49], "N125": [-0.27, -0.22, 2.32], "Ga114": [2.86, -0.88, 0.12], "Ga107": [1.98, 2.25, 0.17], "Ga83": [1.57, 0.43, -2.57], "N65": [-0.22, -0.11, -3.06], "Ga76": [-1.55, 1.16, -2.41], "Ga109": [0.63, -3.17, 0.17], "Ga120": [-3.36, 0.68, 0.15], "Ga136": [-1.57, 1.06, 2.95], "Ga119": [-2.48, -2.49, 0.16], "N92": [0.62, 3.45, -0.49], "Ga139": [-0.71, -2.01, 2.9], "N135": [-3.3, 0.67, 2.11], "N134": [-2.45, -2.48, 2.13]}}], "hydrogen's_vibrations_in_r²SCAN": {"charge": "0", "harmonic_modes_of_its_H_with_all_other_atoms_held_per_cm": [617, 783, 3407], "their_zero_point_energy_eV": {"H": 0.298, "D": 0.211}}, "higher_forms_with_the_passivant": {"charge 0": {"HSE06": [{"eV_higher": 0.12, "net_spin_moment_mu_B": 0, "new_bonds_angstrom": {"N91–Zn286": 1.97, "N94–Zn286": 1.96, "N98–Zn286": 1.97, "N125–H287": 1.04}}], "r²SCAN": [{"eV_higher": 0.11, "net_spin_moment_mu_B": 0, "new_bonds_angstrom": {"N91–Zn286": 1.95, "N94–H287": 1.01, "N98–Zn286": 1.94, "N125–Zn286": 1.93, "Zn286–H287": 1.8}}, {"eV_higher": 0.19, "net_spin_moment_mu_B": 0, "new_bonds_angstrom": {"N91–Zn286": 1.96, "N94–Zn286": 1.96, "N98–Zn286": 1.96, "N125–H287": 1.04}}, {"eV_higher": 0.42, "net_spin_moment_mu_B": 0, "new_bonds_angstrom": {"N91–Zn286": 1.97, "N94–Zn286": 1.96, "N98–H287": 1.03, "N125–Zn286": 1.97}}, {"eV_higher": 1.05, "net_spin_moment_mu_B": 0, "new_bonds_angstrom": {"N91–Zn286": 2.05, "N92–H287": 1.03, "N94–Zn286": 2.02, "N98–Zn286": 2.04, "N125–Zn286": 2.02}}]}}, "charges_tried_and_not_held_with_the_passivant": {"r²SCAN": {"+4": "a hole lay in the stack's own filled states, wholly or in part", "+3": "a hole lay in the stack's own filled states, wholly or in part", "+2": "a hole lay in the stack's own filled states, wholly or in part", "+1": "a hole lay in the stack's own filled states, wholly or in part"}}, "run_times": ["r²SCAN relaxation in our DFT code, 30 runs (285 to 286 atoms): 75 to 786 s each on 16 vCPUs (AMD EPYC, AMD EPYC 9755, AMD EPYC 9R45, Intel Xeon, Intel Xeon 6975P-C).", "search of the defect's forms with the learned potential PET-MAD, 6 runs (285 to 286 atoms): 157 to 578 s each on 16 vCPUs (AMD EPYC, Intel Xeon).", "r²SCAN single point with a search for lower states in our DFT code, 4 runs (285 to 286 atoms): 141 to 457 s each on 16 vCPUs (AMD EPYC, AMD EPYC 9755, Intel Xeon).", "r²SCAN rough single points on the proposed forms in our DFT code, 16 runs (285 to 286 atoms): 109 to 297 s each on 16 vCPUs (AMD EPYC, AMD EPYC 9755, Intel Xeon, Intel Xeon 6975P-C).", "r²SCAN relaxation in our DFT code, 42 runs (285 to 286 atoms): 11 to 43 s each on one H100.", "relaxations with a learned potential, and not DFT, 12 runs (285 to 286 atoms): 8 to 17 s each on one shared H100.", "r²SCAN single point with a search for lower states in our DFT code, 3 runs (285 to 286 atoms): 12 to 16 s each on one H100.", "HSE06 relaxation in our DFT code, 4 runs (285 to 286 atoms): 310 to 690 s each on 16 vCPUs (AMD EPYC, Intel Xeon).", "HSE06 single point with a search for lower states in our DFT code, 4 runs (285 to 286 atoms): 611 to 1,440 s each on 32 vCPUs (AMD EPYC, Intel Xeon).", "HSE06 relaxation in our DFT code, 6 runs (285 to 286 atoms): 15 to 41 s each on one H100.", "HSE06 single point with a search for lower states in our DFT code, 4 runs (285 to 286 atoms): 38 to 136 s each on one H100.", "HISS single point with a search for lower states in our DFT code, 3 runs (285 to 286 atoms): 53 to 66 s each on one H100.", "HISS single point with a search for lower states in our DFT code (285 atoms): 607 s on 32 vCPUs (AMD EPYC).", "TASK single point with a search for lower states in our DFT code, 2 runs (285 atoms): 15 to 18 s each on one H100.", "TASK single point with a search for lower states in our DFT code (285 atoms): 132 s on 16 vCPUs (AMD EPYC).", "r²SCAN displacements of hydrogen in our DFT code (286 atoms): 314 s on 16 vCPUs (Intel Xeon 6975P-C).", "HSE06 relaxation in our DFT code (286 atoms): 382 s on 32 vCPUs (AMD EPYC)."]}